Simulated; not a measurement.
{"reaction": "GeCl3(NHEt) → GeCl3(NH2) + C2H4", "what": "Loss of an alkene from NHEt in trichloro(ethylamino)germane, in the gas", "ligands": {"NHEt": "ethylamido", "NH2": "amido"}, "about": "Each species is calculated as one uncharged molecule in vacuum, in its lowest form found, whatever its form in a real solid, liquid or vapour. Molecules are chosen to fill series, and some have never been made.", "series": ["Loss of an alkene from NHEt in MCl3(NHEt), in the gas", "Loss of an alkene from X in GeCl3X, in the gas"], "method": {"program": "The DFT code, in Gaussian basis sets, with all electrons and scalar relativity (X2C).", "structures": "Shapes, conformers and spins were searched with the learned potential OrbMol-v2. The lowest few of each spin were then relaxed in PBE0-D3(BJ), which also gave the harmonic vibrations. That used x2c-TZVPPall on C and H, and the energies' basis on other atoms.", "energies": "Single points on those structures, each with a search for lower electronic states, in x2c-TZVPPall (quadruple zeta from K on) with added diffuse functions, and with no counterpoise correction. Open shells are unrestricted, and so is a singlet where that lowers it. Each species has the spin that is lowest in ωB97M-V, which is the main method. ωB97M(2) is a double hybrid.", "CCSD(T)": "On restricted Hartree–Fock orbitals, in x2c-TZVPPall, plus MP2's change on going to x2c-QZVPPall with added diffuse functions. Hf to Hg instead have cc-pwCVTZ-PP and cc-pwCVQZ-PP, with core potentials. The valence is correlated, with any shells just under it, and the rest is frozen. It isn't extrapolated to a complete basis.", "thermal_terms": "An ideal gas at 1 bar, of rigid rotors with PBE0-D3(BJ)'s unscaled harmonic vibrations. The entropy of modes under about 100 cm⁻¹ is damped by Grimme's formula. Only one conformer counts, so entropies and free energies of floppy molecules are rough. All the methods share these terms, and the spin–orbit shift.", "charges_and_bond_orders": "Intrinsic charges and spin populations come from the DFT code's own form of intrinsic atomic orbitals, and bond orders are Wiberg–Mayer indices in similar orbitals.", "spin_orbit_coupling": "Only degenerate radicals' first-order lowering is counted, from their PBE0 orbitals, or for a free atom from the DFT code's built-in PBE atom."}, "check_against_measurements": "This kind of step is unchecked, as the check had no such case. On 16 measured enthalpies of reductive elimination (of H2, CH4, SiH4 or a halogen, mostly from groups 13 and 14), ωB97M-V is off by a mean of 11 kJ/mol (3.7%), and passes the marks that were set beforehand.", "check_of_the_search": "Of 139 random reactions that were searched again, with 2.5 times the effort and other random starts, 0 of 263 species and 2 of 32 saddles came out over 4 kJ/mol lower. The largest fall in a barrier was 41 kJ/mol (13%). The reaction enthalpies moved by a mean of 0.1 kJ/mol (0.04%). That leaves out 1 whose repeat hadn't ended.", "products_less_reactants": {"enthalpy_at_298_K_kJ_per_mol": {"ωB97M-V": 70.8, "PBE0-D3(BJ)": 85.0, "r²SCAN-D4": 75.5, "ωB97M(2)": 73.6, "CCSD(T)": 68.4}, "agreement": "The 5 values agree on its sign. They span 17 kJ/mol, or 23% of ωB97M-V's.", "its_parts_kJ_per_mol": {"ωB97M-V electronic energy": 83.1, "spin–orbit shift": 0.0, "PBE0-D3(BJ) zero-point energy": -15.6, "heating to 298 K": 3.3}, "PBE0-D3(BJ)_entropy_at_298_K_J_per_mol_K": 160, "ωB97M-V_Gibbs_energy_at_1_bar_kJ_per_mol": {"298 K": 23, "500 K": -12, "700 K": -46}, "D3(BJ)_dispersion's_part_of_PBE0's_value_kJ_per_mol": 9.8}, "barrier": {"path": "One step, in the reactant's spin, in which a hydrogen moves from the alkyl group's second carbon to the ligand's donor atom, whose bond to that group breaks. No other mechanism was searched, and one may be faster.", "search": "It's the lowest found in 16 tries with the learned potential OrbMol-v2, refined in PBE0-D3(BJ). Only the potential's own saddle, which lies close by, was followed downhill to both sides.", "check_against_measurements": "This kind of step is unchecked, as the check had no such case. A check on 9 measured activation energies (of β-hydride elimination from alkyls of B, Al and Ga, and of the decay of SiH4, Si2H6 and GeH4) missed its marks, as only 5 gave a saddle in PBE0. With ωB97M-V added for such saddles, 9 of the same cases give one, and ωB97M-V is off by a mean of 10 kJ/mol (6.3%), and most on Si2H6, whose saddle lies under its products. Its changes between like molecules are 83% off, and too few are clear for a verdict.", "from_the_separate_reactants_to_the_saddle_without_tunnelling": {"enthalpy_at_298_K_kJ_per_mol": {"ωB97M-V": 301.2, "PBE0-D3(BJ)": 290.7, "r²SCAN-D4": 273.4, "ωB97M(2)": 303.2, "CCSD(T)": 301.2}, "agreement": "The 5 values agree on its sign. They span 30 kJ/mol, or 10% of ωB97M-V's.", "its_parts_kJ_per_mol": {"ωB97M-V electronic energy": 324.6, "spin–orbit shift": 0.0, "PBE0-D3(BJ) zero-point energy": -24.3, "heating to 298 K": 0.8}, "PBE0-D3(BJ)_entropy_at_298_K_J_per_mol_K": 7, "ωB97M-V_Gibbs_energy_at_1_bar_kJ_per_mol": {"298 K": 299, "500 K": 298, "700 K": 296}, "D3(BJ)_dispersion's_part_of_PBE0's_value_kJ_per_mol": -0.6}, "saddle_in_PBE0-D3(BJ)": {"imaginary_wavenumber_cm⁻¹": 2000, "breaking": [{"bond": "C–H", "length_Å": 1.42, "order": 0.38}, {"bond": "N–C", "length_Å": 1.97, "order": 0.51}], "forming": [{"bond": "N–H", "length_Å": 1.322, "order": 0.42}], "moving_hydrogen's_intrinsic_charge_e": 0.31, "centre's_intrinsic_charge_e": 1.1, "atoms_Å": "Ge 0.000 0.000 0.000; Cl -1.713 -0.602 -1.132; Cl -0.375 -0.505 2.037; Cl 0.151 2.126 -0.129; C 3.207 -2.313 0.676; C 1.995 -2.719 0.080; N 1.515 -0.887 -0.464; H 3.264 -2.288 1.757; H 4.132 -2.497 0.145; H 2.619 -1.100 0.232; H 1.120 -2.920 0.686; H 1.971 -3.162 -0.908; H 1.722 -0.747 -1.454"}}, "rates": {"method": "Transition-state theory for this one path, with no tunnelling or recrossing. It's capped where the step or its reverse would outrun the collisions of hard spheres 5 Å across. It's the forward rate alone, in the high-pressure limit, so a small molecule at a reactor's pressure can be far slower, and a surface far faster. The rates aren't checked against measurements, and an error of 10 kJ/mol changes one 8-fold at 300 °C. The methods share their entropies, whose error can be tenfold too, and isn't in the spread.", "200 °C": {"log10_of_the_rate_per_s": {"ωB97M-V": -19.9, "PBE0-D3(BJ)": -18.7, "r²SCAN-D4": -16.8, "ωB97M(2)": -20.1, "CCSD(T)": -19.9}, "spread_across_methods_in_powers_of_ten": 3.3, "in_ωB97M-V": {"set_by": "the saddle", "ΔH_kJ_per_mol": 302, "log10_of_the_prefactor_of_exp(−ΔH/RT)_per_s": 13.5}}, "300 °C": {"log10_of_the_rate_per_s": {"ωB97M-V": -14.0, "PBE0-D3(BJ)": -13.0, "r²SCAN-D4": -11.5, "ωB97M(2)": -14.2, "CCSD(T)": -14.0}, "spread_across_methods_in_powers_of_ten": 2.7, "in_ωB97M-V": {"set_by": "the saddle", "ΔH_kJ_per_mol": 303, "log10_of_the_prefactor_of_exp(−ΔH/RT)_per_s": 13.6}}, "400 °C": {"log10_of_the_rate_per_s": {"ωB97M-V": -9.8, "PBE0-D3(BJ)": -9.0, "r²SCAN-D4": -7.7, "ωB97M(2)": -10.0, "CCSD(T)": -9.8}, "spread_across_methods_in_powers_of_ten": 2.3, "in_ωB97M-V": {"set_by": "the saddle", "ΔH_kJ_per_mol": 303, "log10_of_the_prefactor_of_exp(−ΔH/RT)_per_s": 13.7}}}, "species": [{"species": "GeCl3(NHEt)", "name": "trichloro(ethylamino)germane", "formula": "C2H6Cl3GeN", "spin": "singlet", "starts_relaxed": {"by the learned potential": 24, "by DFT, until clearly higher": 3}, "in_PBE0-D3(BJ)": {"bonds_to_the_centre": [{"ligand": "Cl", "count": 2, "distances_Å": {"Ge–Cl": 2.122}, "bond_order": 0.89, "relaxed_force_constant_N_per_m": 267, "ligand's_intrinsic_charge_e": -0.28}, {"ligand": "Cl", "count": 1, "distances_Å": {"Ge–Cl": 2.141}, "bond_order": 0.84, "relaxed_force_constant_N_per_m": 243, "ligand's_intrinsic_charge_e": -0.31}, {"ligand": "NHEt", "count": 1, "distances_Å": {"Ge–N": 1.793}, "bond_order": 0.91, "relaxed_force_constant_N_per_m": 350, "ligand's_intrinsic_charge_e": -0.24}], "angles_degrees": {"Cl–Ge–Cl": [106, 108, 110], "Cl–Ge–N": [108, 109, 115]}, "centre's_charge_e": {"intrinsic": 1.12, "Bader": 2.04}, "dipole_moment_D": 2.81, "highest_filled_level_eV": -7.78, "orbital_gap_eV": 6.24, "zero_point_energy_kJ_per_mol": 229.3, "entropy_at_298_K_J_per_mol_K": 432, "strongest_harmonic_infrared_bands_[cm⁻¹,km/mol]": [[430, 68], [448, 92], [533, 88], [1141, 97], [3015, 36]], "atoms_Å": "Ge 0.000 0.000 0.000; Cl -1.001 1.517 -1.094; Cl -0.120 -1.855 -1.025; Cl -1.031 -0.278 1.856; C 4.060 0.007 0.693; C 2.615 -0.336 0.987; N 1.722 0.471 0.161; H 4.267 1.054 0.924; H 4.730 -0.606 1.299; H 4.288 -0.161 -0.360; H 2.408 -0.214 2.057; H 2.430 -1.387 0.748; H 1.833 1.465 0.310"}}, {"species": "GeCl3(NH2)", "name": "aminotrichlorogermane", "formula": "H2Cl3GeN", "spin": "singlet", "starts_relaxed": {"by the learned potential": 24, "by DFT, until clearly higher": 4}, "in_PBE0-D3(BJ)": {"bonds_to_the_centre": [{"ligand": "Cl", "count": 1, "distances_Å": {"Ge–Cl": 2.138}, "bond_order": 0.84, "relaxed_force_constant_N_per_m": 249, "ligand's_intrinsic_charge_e": -0.31}, {"ligand": "Cl", "count": 2, "distances_Å": {"Ge–Cl": 2.12}, "bond_order": 0.89, "relaxed_force_constant_N_per_m": 270, "ligand's_intrinsic_charge_e": -0.28}, {"ligand": "NH2", "count": 1, "distances_Å": {"Ge–N": 1.799}, "bond_order": 0.92, "relaxed_force_constant_N_per_m": 350, "ligand's_intrinsic_charge_e": -0.27}], "angles_degrees": {"Cl–Ge–Cl": [107, 111], "Cl–Ge–N": [108, 115]}, "centre's_charge_e": {"intrinsic": 1.14, "Bader": 2.05}, "dipole_moment_D": 2.3, "highest_filled_level_eV": -8.66, "orbital_gap_eV": 7.01, "zero_point_energy_kJ_per_mol": 79.5, "entropy_at_298_K_J_per_mol_K": 373, "strongest_harmonic_infrared_bands_[cm⁻¹,km/mol]": [[434, 72], [451, 86], [574, 190], [3555, 37], [3656, 36]], "atoms_Å": "Ge 0.000 0.000 0.000; Cl -0.791 1.861 -0.691; Cl 0.526 0.261 2.037; Cl 1.718 -0.424 -1.166; N -1.116 -1.406 -0.116; H -1.947 -1.304 0.452; H -1.380 -1.628 -1.067"}}, {"species": "C2H4", "name": "ethylene", "formula": "C2H4", "smiles": "C=C", "spin": "singlet"}], "run_times": ["search over shapes, conformers and spins, with the learned potential OrbMol-v2, 3 runs (6 to 13 atoms): 14 to 77 s each on 4 vCPUs (AMD EPYC).", "PBE0-D3(BJ) relaxations and vibrations, in the DFT code (13 atoms): 237 s on 8 vCPUs (AMD EPYC).", "single points in four functionals, with PBE0's charges and bond orders, in the DFT code, 2 runs (13 atoms): 97 to 103 s each on 8 vCPUs (AMD EPYC).", "PBE0-D3(BJ) relaxations and vibrations, in the DFT code, 2 runs (6 to 7 atoms): 10 to 306 s each on 4 vCPUs (AMD EPYC).", "single points in four functionals, with PBE0's charges and bond orders, in the DFT code, 2 runs (6 to 7 atoms): 17 to 87 s each on 4 vCPUs (AMD EPYC).", "CCSD(T) in a triple-zeta basis, and MP2 in a quadruple-zeta one, in the DFT code, 2 runs (13 atoms): 169 to 176 s each on 16 vCPUs (AMD EPYC).", "CCSD(T) in a triple-zeta basis, and MP2 in a quadruple-zeta one, in the DFT code (7 atoms): 36 s on 8 vCPUs (AMD EPYC).", "CCSD(T) in a triple-zeta basis, and MP2 in a quadruple-zeta one, in the DFT code (6 atoms): 5 s on 4 vCPUs (AMD EPYC).", "search for the saddle point, with the learned potential OrbMol-v2 (13 atoms): 173 s on 4 vCPUs (AMD EPYC).", "PBE0-D3(BJ) saddle search and vibrations, in the DFT code (13 atoms): 100 s on 8 vCPUs (AMD EPYC)."]}